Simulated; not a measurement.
{"formula": "Co4Al3Si", "space_group": "P4/mmm", "property": "electric field gradients and quadrupole couplings", "method": {"name": "r²SCAN", "program": "dft", "known_error": "In our tests on 74 crystals, none a known magnet or with a U, 83 quadrupole couplings lay typically 10% from the measured ones, but small ones can be far off, and in four salts with nearly degenerate d orbitals Fe's Mössbauer splittings were mostly 1.6 to 3 times too large."}, "notes": ["The gradients are for atoms at rest. Vzz is the tensor's principal value of largest size. A coupling is the size of eQVzz/h, for the isotope's tabulated quadrupole moment Q (Stone, IAEA, INDC(NDS)-0833, 2021). A site's number counts its element's sites in the structure's order.", "The gradients are those of the magnetic state, whose order, uneven filling of the orbitals or slight distortion can give a site a gradient or an asymmetry that the structure's symmetry forbids. Where it makes a site's atoms differ, the largest is given. An NQR line leaves out the hyperfine field of that order, which would split it.", "The remaining notes are on the crystal's structure and ground state.", "r²SCAN puts the magnetic metals Cr, Fe and Co too low in energy beside many of their compounds, so one that has been made can seem unstable, most of all where that element is among its competing phases.", "r²SCAN can give a metal moments that are too large, or that the real one lacks, and can choose the wrong order."], "caution": "Some of these results are doubtful; see the notes after them.", "structure": {"cell": {"a": 2.798, "c": 11.334}, "sites": [["Co", "2g", 0, 0, 0.1271], ["Co", "2g", 0, 0, 0.3852], ["Al", "1c", 0.5, 0.5, 0], ["Al", "2h", 0.5, 0.5, 0.2524], ["Si", "1d", 0.5, 0.5, 0.5]], "relaxed_in": "r²SCAN", "starting_structure": "a calculated one from the Alexandria database"}, "values": {"sites": {"Co1": {"Vzz_1e21_V_per_m2": 0.74, "asymmetry": 0.0, "isotope": "59Co", "quadrupole_coupling_size_MHz": 7.54, "highest_NQR_line_MHz": 1.62}, "Co2": {"Vzz_1e21_V_per_m2": -1.38, "asymmetry": 0.0, "isotope": "59Co", "quadrupole_coupling_size_MHz": 14.0, "highest_NQR_line_MHz": 3.0}, "Al1": {"Vzz_1e21_V_per_m2": -0.03}, "Al2": {"Vzz_1e21_V_per_m2": 0.37, "asymmetry": 0.0, "Vzz_axis": "along c", "isotope": "27Al", "quadrupole_coupling_size_MHz": 1.3, "highest_NQR_line_MHz": 0.389}, "Si": {"Vzz_1e21_V_per_m2": -0.94, "asymmetry": 0.0}}}, "ground_state": {"method": "r²SCAN", "program": "dft", "energy_above_hull_meV_per_atom": 13, "magnetic_order": "ferromagnetic"}, "notes_on_the_results": {"notes": ["By Löwdin's projections, Al1's p orbital along the axis of Vzz holds 0.81 electrons, and the two across it 0.80 each on average; Al2's p orbital along the axis of Vzz holds 0.80 electrons, and the two across it 0.81 each on average. These counts move charge from anions to cations, so they compare only between sites with like neighbours, and to about 0.03 electron. In our tests an imbalance of under 0.2 electron followed the gradient poorly.", "At Co1, Co2 and Si, a coarser mesh of k-points may change the gradient by up to a quarter, or by 0.04 × 10²¹ V/m² where it is small.", "At Al1 the asymmetry comes out as 0.00, with Vzz along c, and 27Al's coupling and highest NQR line as 0.117 and 0.035 MHz. Only Vzz is given as a value, and it shows only that the gradient is near zero, since in a metal so small a one may be mostly the k-mesh's noise."]}, "run_times": {"this_property": ["r²SCAN single point with electric field gradients, 2 runs (8 atoms, spin-polarised): 27 s (2,048 k-points) and 53 s (4,410 k-points) on 16 vCPUs (AMD EPYC).", "r²SCAN single point (8 atoms, 1,176 k-points, spin-polarised): 60 s on 4 vCPUs (AMD EPYC).", "Together these used 25 vCPU-minutes."]}}